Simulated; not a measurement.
{"formula": "Ga2Al", "space_group": "Cmmm", "property": "electric field gradients and quadrupole couplings", "method": {"name": "r²SCAN", "program": "dft", "known_error": "In our tests on 74 crystals, 83 quadrupole couplings of various elements lay typically 10% from the measured ones, and within 25% four times in five, though small ones can be far off."}, "notes": ["The gradients are for atoms at rest. Vzz is the tensor's principal value of largest size. A coupling is the size of eQVzz/h, for the isotope's tabulated quadrupole moment Q (Stone, IAEA, INDC(NDS)-0833, 2021). A site's number counts its element's sites in the structure's order."], "caution": "Some of these results are doubtful; see the notes after them.", "values": {"sites": {"Ga1": {"Vzz_1e21_V_per_m2": 1.94, "asymmetry": 0.64, "isotope": "69Ga", "quadrupole_coupling_size_MHz": 8.04, "highest_NQR_line_MHz": 4.28}, "Ga2": {"Vzz_1e21_V_per_m2": -1.19, "asymmetry": 0.36, "isotope": "69Ga", "quadrupole_coupling_size_MHz": 4.91, "highest_NQR_line_MHz": 2.51}, "Ga3": {"Vzz_1e21_V_per_m2": 2.33, "asymmetry": 0.8, "isotope": "69Ga", "quadrupole_coupling_size_MHz": 9.62, "highest_NQR_line_MHz": 5.29}, "Al": {"Vzz_1e21_V_per_m2": -0.1, "asymmetry": 0.68, "Vzz_axis": "along a", "isotope": "27Al", "quadrupole_coupling_size_MHz": 0.341, "highest_NQR_line_MHz": 0.095}}}, "structure": {"cell": {"a": 4.085, "b": 12.571, "c": 3.953}, "sites": [["Ga", "2a", 0, 0, 0], ["Ga", "2c", 0.5, 0, 0.5], ["Ga", "4i", 0, 0.3309, 0], ["Al", "4j", 0, 0.1674, 0.5]], "relaxed_in": "r²SCAN", "starting_structure": "a calculated one from the Alexandria database"}, "ground_state": {"method": "r²SCAN", "program": "dft", "energy_above_hull_meV_per_atom": 117, "magnetic_order": "none"}, "notes_on_the_results": {"notes": ["At Al, a coarser mesh of k-points changes the gradient by 12%.", "By Löwdin's projections, Al's p orbital along the axis of Vzz holds 0.61 electrons, and the two across it 0.60 each on average. These counts move charge from anions to cations, so they compare only between sites with like neighbours, and to about 0.03 electron. In our tests an imbalance of under 0.2 electron followed the gradient poorly.", "At Ga1, Ga2 and Ga3, a coarser mesh of k-points may change the gradient by up to a quarter, or by 0.04 × 10²¹ V/m² where it is small.", "The remaining notes are on the crystal's structure and ground state.", "The crystal's relaxation began in space group P2/m with 6 atoms in the primitive cell, and ended within 0.03 Å of the higher symmetry of space group Cmmm.", "Another structure of this formula, one from Alexandria in space group R-3m, lies 50 meV per atom below the crystal."]}, "run_times": {"this_property": ["r²SCAN single point with electric field gradients (6 atoms, 3,822 k-points): 8 s on 16 vCPUs (AMD EPYC).", "r²SCAN single point with electric field gradients (6 atoms, 1,920 k-points): 17 s on 4 vCPUs (Intel Xeon).", "r²SCAN single point (6 atoms, 864 k-points): 13 s on 4 vCPUs (Intel Xeon).", "Together these used 4.1 vCPU-minutes."]}}